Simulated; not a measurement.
{"formula": "MgGa2O4", "space_group": "P4_122", "property": "large polarons", "method": {"name": "r²SCAN, by Fröhlich's model and Feynman's solution of it, from the band masses, the Born charges and the vibrations at Γ", "program": "dft", "known_error": "In our tests on six simple semiconductors and halides, the electrons' coupling lay within 20% of the value that follows from measurements in five (listed by Devreese, arXiv:cond-mat/0004497) and was half of it in CuCl (whose measured phonon we took from memory), and holes, edges of d or f bands and compounds of Pb, Bi or Po weren't tested."}, "notes": ["Masses are in electron masses, at the polar phonons' energy from each band edge, and α is the Fröhlich coupling. The model leaves out short-range forces, which can trap a carrier whatever its α.", "The remaining notes are on the crystal's structure and ground state.", "The gap in r²SCAN is typically 20 to 30% too narrow, by our tests."], "structure": {"cell": {"a": 5.849, "c": 8.264}, "sites": [["Mg", "4a", 0, 0.2448, 0], ["Ga", "4b", 0.5, 0.2427, 0], ["Ga", "4c", 0.2533, 0.2533, 0.375], ["O", "8d", 0.0106, 0.2579, 0.751], ["O", "8d", 0.258, 0.4865, 0.9899]], "relaxed_in": "r²SCAN", "starting_structure": "a calculated one from the Open Quantum Materials Database"}, "values": {"electron_frohlich_coupling": 1.25, "electron_polaron_binding_meV": 105, "electron_polaron_mass_m_e": 0.39, "hole_frohlich_coupling": 3.32, "hole_polaron_binding_meV": 287, "hole_polaron_mass_m_e": null, "mean_longitudinal_polar_phonon_meV": 83}, "ground_state": {"method": "r²SCAN", "program": "dft", "energy_above_hull_meV_per_atom": 0, "magnetic_order": "none"}, "notes_on_the_results": {"notes": ["ε∞ is 3.56 and ε₀ is 9.56, and 1/ε∞ − 1/ε₀, as a mean over directions, is 0.176. The longitudinal polar modes that screen most lie between 65 and 93 meV.", "Electrons, at Γ: the conductivity mass is 0.31, and α uses ⟨√m⟩² = 0.30. Summed over the polar modes, α is 1.25, and with a mean phonon of 83 meV the length √(ħ/2mω) is 12.3 Å. The polaron is bound by 105 meV, and its mass is 0.39.", "Holes, at X: the conductivity mass is 2.0, and α uses ⟨√m⟩² = 2.1. Summed over the polar modes, α is 3.32, and with a mean phonon of 83 meV the length √(ħ/2mω) is 4.7 Å. The polaron is bound by 287 meV, and its mass is 5.3. With the band's anisotropy, the coupling adds to the polaron's mass, to first order, as α = 4.42 would in a round band. By direction and band, the masses run from about 0.71 to 5.7 or more, so one mass stands for them only roughly. So heavy a carrier, with so short a length, may really be a small polaron, which this model doesn't describe. Many carriers would lie further from the edge than the band was followed, so the conductivity mass and the polaron's mass are rough. The band is no ellipsoid, and by a rough estimate its warping could change the polaron's mass by a tenth to a fifth. By another interpolation of the bands, summed over the whole zone with any other valleys, the conductivity mass is about 2.3 instead, so the polaron's mass counts as no value.", "Each band within 0.12 eV of an edge is calculated out to 0.4 Å⁻¹ from it, and interpolated smoothly between the calculated directions. The conductivity mass is from the carriers' mean squared speed in those bands, by Boltzmann's weights. Their kT is set to two fifths of the phonons' energy, so that a parabolic band's current would be carried at that energy.", "For the coupling and the range of masses, a band is taken as a parabola in each direction, which understates α and the polaron's mass where it flattens further out. Where it doesn't reach the phonons' energy, the parabola is fitted where it comes nearest to that, and is rough. In the coupling, a split-off band counts by its Boltzmann factor at 300 K, or is left out if it's over 0.04 eV away and flat in some direction. A polaron's mass is the conductivity mass times the factor that Feynman's whole solution gives for the ellipsoid that best fits its band."]}, "run_times": {"this_property": ["r²SCAN DFPT Γ-point phonons, permittivity and Born charges with their ground state (28 atoms, 36 k-points, further k-points of its own for the field's response): 76 s on 16 vCPUs (AMD EPYC).", "r²SCAN single point with band energies, 2 runs (28 atoms, 36 k-points): 21 s (bands at 49 k-points) and 28 s (bands at 56 k-points) on 16 vCPUs (AMD EPYC).", "r²SCAN single point with band energies (28 atoms, 36 k-points, bands at 169 k-points): 2.3 min on 4 vCPUs (Intel Xeon).", "Together these used 42 vCPU-minutes."]}}